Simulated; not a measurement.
{"step": "CHCHC* → CHC* + CH*", "face": "tetragonal MoSi₂(112)", "about": "Part of a network of reactions for the thermal atomic layer deposition of MoSi2 on itself. The slab was cut from the crystal at rev-vdW-DF2's lattice (a = 3.215, c = 7.867 Å), and is 8.3 Å thick, with its lowest 57% of atoms held and Si outermost. In rev-vdW-DF2 it had the lowest surface energy of 19 endings of 9 low-index faces that aren't polar, each in its smallest cell, at chemical potentials midway between those of the film's equilibria with its two neighbouring solids. In rev-vdW-DF2's tests of this slab with Cl, CO and an adatom, a finer k-mesh than the energies' moved an energy of adsorption by up to 0.02 eV (1.8%), a wider cell (where the site was the same) by 0.03 eV (2.3%), and more held layers by 0.09 eV (7.4%), where the percentages are of those energies' mean size. Its outer atoms shift off their symmetric places, in patterns that lie within 0.02 eV a cell of one another. The film is taken to be this form of the crystal, though it may grow in another, or be amorphous.", "method": "Plane-wave PAW DFT in our DFT code. rev-vdW-DF2 made the structures and vibrations, from starts that learned potentials proposed, and r²SCAN+rVV10, optB88-vdW and RPBE are single points on those structures. optB88-vdW is close kin to rev-vdW-DF2, so their agreement shows little, and RPBE has no dispersion, so it binds large fragments too weakly. A star marks what is adsorbed. Each fragment is alone in its cell on a clean face, where a film that grows is crowded and rough. Energies are electronic, with no zero-point energy unless they say so. The slab is Mo24Si60, with its lowest 48 atoms held, in a cell of 1.24 nm² by 22.5 Å, with a dipole correction. Its k-mesh is 2×2 shifted for structures and 3×3 for energies, which are extrapolated from a Gaussian smearing of 0.2 eV. Each energy had a search for lower electronic states. rev-vdW-DF2's also tested for a magnet, and the other methods have spin only where it found one. Wavenumbers are with the slab held still, so by the reduced mass the stretch of a bond to one of its atoms is too low, by up to about half where that atom is much the lighter. Reactants and products are each at their lowest found, and apart, from runs that aren't among those timed here. Atoms count as bonded within 1.22 times the sum of their covalent radii plus 0.1 Å, and hollows of different stacking aren't told apart.", "search": "The learned potential PET-MAD began 18 scans and 40 guesses with the bonds half made, and refined the lowest, which it also tried at 24 other places. Another learned potential climbed from 32 copies of the lowest tops. DFT tried 3 of the lowest paths, and a lower one may exist. Moves between sites and conformers are taken to be faster than the step. One calculator jumped between all these structures, which is the likely cause of any warning on its trajectory's energy.", "known_errors": ["Against 15 barriers of small molecules on Ru, Rh, Ir and NiAl, derived from measurements (three are those of functionals that match molecular beams, one of them RPBE), the mean absolute error was 0.41 eV (46% of the mean size) in rev-vdW-DF2, 0.50 (55%) in r²SCAN+rVV10, 0.35 (39%) in optB88-vdW and 0.16 (18%) in RPBE. On average rev-vdW-DF2 put the 7 from the gas 0.56 eV (77%) too low, the 5 splittings on the surface 0.29 eV (31%) too low and the 3 recombinations 0.28 eV (22%) too high. In rev-vdW-DF2, 29 differences between them of over 0.2 eV (0.87 on average) were 58% off, and 86% had the right sign. So rev-vdW-DF2 missed our pass mark (0.2 eV and 25%, with differences under 50% off and 85% right in sign). RPBE met it. Trends between faces are barely tested. No measured case had a halogen, a precursor or a large ligand, or was on Mo or a silicide.", "A random 162 steps were searched again on PET-MAD alone, about three times as hard and from another seed. In rev-vdW-DF2 its top was over 0.1 eV lower (about 14% of a typical barrier) in 24, and that much higher in 11. Only 10 of the lower ones were converged saddles that lead to the products, and those were at most 0.5 eV lower.", "As a test of the program alone, VASP made r²SCAN+rVV10 single points on the same structures for 1099 steps of smaller fragments without spin. Its barriers differed from our DFT code's by a mean 0.004 eV (0.6% of their mean size), and by at most 0.03."], "outcome": "The top is a saddle that was converged on DFT's forces, with a negative curvature along its mode. DFT relaxations from its two sides gave the structures before and after it. Those could stop at 0.05 eV/Å, so either may be a shelf and no true minimum.", "top_above_the_reactants_eV": {"rev-vdW-DF2": 2.35, "r²SCAN+rVV10": 2.48, "optB88-vdW": 2.4, "RPBE": 2.62, "range": "0.27 eV, 11% of their mean size (0.13 eV without RPBE)"}, "reaction_energy_eV": {"rev-vdW-DF2": 0.05, "r²SCAN+rVV10": -0.06, "optB88-vdW": 0.08, "RPBE": 0.23, "range": "0.29 eV, 276% of their mean size (0.14 eV without RPBE)", "signs": "differ"}, "rates": {"about": "By transition-state theory, at kT/h over the highest in free energy of the top and the two sides, with no tunnelling, diffusion or count of equivalent paths. Where two fragments meet, a constant is per site, and is to be multiplied by both coverages. The adsorbate's atoms vibrate harmonically on a rigid slab, with imaginary modes and those under 50 cm⁻¹ raised to that, which understates the entropy of what is loosely bound.", "°C": [200, 300, 400], "forward": {"rev-vdW-DF2_zero_point_change_to_the_top_eV": -0.1, "rev-vdW-DF2_prefactor_over_the_top_at_300_°C_per_s": "6.0e+12", "log10_rate_constant_per_s": {"rev-vdW-DF2": [-11.3, -7.0, -4.0], "r²SCAN+rVV10": [-12.6, -8.1, -5.0], "optB88-vdW": [-11.9, -7.5, -4.4], "RPBE": [-14.2, -9.4, -6.1], "range": [2.9, 2.4, 2.1], "range_without_RPBE": [1.3, 1.1, 1.0]}}, "backward": {"rev-vdW-DF2_zero_point_change_to_the_top_eV": -0.04, "rev-vdW-DF2_prefactor_over_the_top_at_300_°C_per_s": "1.2e+13", "log10_rate_constant_per_s": {"rev-vdW-DF2": [-11.0, -6.7, -3.8], "r²SCAN+rVV10": [-13.5, -8.8, -5.5], "optB88-vdW": [-11.3, -7.0, -4.0], "RPBE": [-12.0, -7.6, -4.5], "range": [2.5, 2.1, 1.7], "range_without_RPBE": [2.5, 2.1, 1.7]}}}, "in_rev-vdW-DF2": {"apart": {"CHCHC*": "C to 1 Mo and 2 Si; C to 1 Si", "CH*": "C to 1 Mo and 2 Si", "CHC*": "C to 1 Mo and 2 Si; C to 1 Mo and 1 Si"}, "along_the_path": {"before": {"eV_against_the_top_on_the_structures_mesh": -0.72, "parting_C2–C4_Å": 1.51, "bonded": "C to 1 Mo and 2 Si (×2); C to 1 Si"}, "top": {"eV_against_the_top_on_the_structures_mesh": 0.0, "parting_C2–C4_Å": 2.09, "bonded": "C to 2 Mo and 2 Si; C to 2 Si; C to 1 Mo and 2 Si"}, "after": {"eV_against_the_top_on_the_structures_mesh": -0.61, "parting_C2–C4_Å": 2.88, "bonded": "C to 1 Mo and 2 Si (×2); C to 2 Si"}}, "at_the_top": {"bonds_to_the_slab_Å": {"C1–Si(s)": [1.85, 1.9], "C1–Mo(s)": [2.48, 2.63], "C2–Si(s)": [2.08, 2.1], "C4–Si(s)": [1.87, 1.88], "C4–Mo(s)": [2.45]}, "own_bonds_Å": {"C1–C2": 1.47, "C2–H3": 1.1, "C4–H5": 1.1}, "bader_charge_e": -3.6, "bader_charges_e": {"C1": -1.55, "C2": -0.71, "H3": 0.07, "C4": -1.48, "H5": 0.07}, "work_function_eV": {"clean": 4.58, "with_it": 4.27}, "d_band_centre_of_the_bonded_atoms_when_clean_eV": -0.28, "largest_move_of_a_slab_atom_Å": 0.35, "wavenumbers_cm-1": "366i 225 352 428 477 540 603 623 781 869 910 1059 1085 3002 3040", "structure_Å": "C1 0.00 0.00 -0.15; C2 -1.00 -0.65 0.71; H3 -0.91 -0.66 1.80; C4 -0.86 -2.74 0.70; H5 -1.22 -3.03 1.69; Si(s) -0.22 -0.39 -1.94; Mo(s) 2.15 -1.15 -1.13; Mo(s) -1.04 2.03 -1.13; Si(s) 1.39 1.29 -0.32; Si(s) -2.12 -1.96 -0.46; Si(s) -2.69 0.49 0.18; Mo(s) -1.04 -4.36 -1.13; Si(s) 0.91 -2.97 0.12"}}, "doubts": ["Some of these results are doubtful; see the notes after them."], "notes_on_the_results": {"doubts": ["CH* moves distant atoms of the slab by up to 0.46 Å, so its energy may include a change of the face itself."]}, "run_times": ["a search for a fragment's poses with the learned potential PET-MAD (89 atoms): 565 s on 16 vCPUs (AMD EPYC).", "a search for a step's saddles with the learned potential PET-MAD (89 atoms): 1,512 s on 16 vCPUs (AMD EPYC).", "rev-vdW-DF2 search for a saddle and its ends in our DFT code, with the learned potential PET-MAD choosing the steps, 2 runs (89 atoms): 535 to 608 s each on 16 vCPUs (AMD EPYC).", "rev-vdW-DF2 relaxation of a slab in our DFT code (84 atoms): 23 s on 16 vCPUs (AMD EPYC).", "rev-vdW-DF2 single point on a slab in our DFT code, with a search for lower electronic states, 3 runs (84 to 89 atoms): 14 to 257 s each on 16 vCPUs (AMD EPYC).", "r²SCAN+rVV10 single point on a slab in our DFT code, with a search for lower electronic states, 2 runs (84 to 89 atoms): 67 to 176 s each on 16 vCPUs (AMD EPYC, Intel Xeon).", "optB88-vdW single point on a slab in our DFT code, with a search for lower electronic states, 2 runs (84 to 89 atoms): 36 to 53 s each on 16 vCPUs (AMD EPYC).", "RPBE single point on a slab in our DFT code, with a search for lower electronic states, 2 runs (84 to 89 atoms): 15 to 41 s each on 16 vCPUs (AMD EPYC).", "searches for saddles and their ends with a learned potential, and not DFT (89 atoms): 22 s on one shared H100.", "rev-vdW-DF2 force constants of an adsorbate by finite differences in our DFT code (89 atoms): 403 s on 16 vCPUs (AMD EPYC)."]}